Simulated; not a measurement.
{"formula": "BaPr2MnS5", "space_group": "I4/mcm", "property": "orbital make-up of the electronic states", "method": {"name": "r²SCAN, with Löwdin's projections of the states", "program": "our DFT code", "known_error": "In our tests on 61 crystals, our DFT code and VASP agreed within 0.05 eV on a centre and 1 point on a share nine times in ten, but another choice of orbitals often changes a share by 10 to 60% of itself, and typically moves a centre by 0.1 eV, or by 0.3 for an early metal's d and 0.7 for a metal's p."}, "notes": ["Our DFT code projects the states on free atoms' orbitals, made orthogonal by Löwdin's method, and our own script averages over energy, so counts and shares are approximate.", "A shell's centre is the mean energy of the middle 80% of its filled states, over all its element's atoms, and its marks are the means around their 10% and 90% points. Its count includes its share of the bonds, so a formally empty shell has one too.", "Energies are from the valence-band top, and states are counted down to −12 eV, or −17 for Ba 5p, Pr 5d and S 3p. A shell may have gaps between its marks, so its centre is a mean and needn't be a level. Weight in a distant band can pull a mark far out, and the centre too.", "The shares of the highest filled and the lowest empty state are means over any states that are degenerate with them. Those within 0.3 eV can differ, since a flatter band nearby can outweigh that state.", "The rest of the states lies in shells that aren't named, such as most elements' outer s, or in no orbital, as between the atoms. Most metals' empty p shells aren't projected on, so their neighbours' counts and shares take in part of that weight.", "The empty d shell of Ba is projected on for the shares, and not for the counts.", "The d shells of Ba and Pr are wide enough to take in part of the neighbours' states, so their weight in the filled states can be too high.", "These states are calculated without spin–orbit coupling, which would split Ba 5p.", "The remaining notes are on the crystal's structure and ground state.", "Pr is calculated as trivalent, with its 4f electrons held in the core, so their moment and levels are left out. Its PAW file is pslibrary's, regenerated with an added f projector that was set by agreement with VASP.", "r²SCAN can choose the wrong magnetic order, or give one to a crystal that really has none."], "caution": "The crystal's structure or ground state is in some doubt; see the notes after the results.", "values": {"filled_shells": {"Ba 5p": {"electrons_per_atom": 6.0, "centre_eV": -12.71, "lower_mark_eV": -13.2, "upper_mark_eV": -11.8}, "Pr 5d": {"electrons_per_atom": 1.8, "centre_eV": null, "lower_mark_eV": null, "upper_mark_eV": -1.2}, "Mn 3d": {"electrons_per_atom": 5.4, "centre_eV": -2.52, "lower_mark_eV": -4.0, "upper_mark_eV": -0.5}, "S 3p": {"electrons_per_atom": 4.9, "centre_eV": -2.4, "lower_mark_eV": -4.0, "upper_mark_eV": -0.8}}, "shares_within_0.3_eV_of_the_valence_band_top_percent": {"S 3p": 61, "Mn 3d": 28, "Pr 5d": 5, "Ba 5d": 2, "the rest": 4}, "shares_within_0.3_eV_of_the_conduction_band_bottom_percent": {"Pr 5d": 81, "Ba 5d": 4, "S 3p": 4, "Mn 3d": 3, "the rest": 8}, "shares_of_the_highest_filled_state_percent": {"S 3p": 66, "Mn 3d": 25, "Pr 5d": 4, "Ba 5d": 2, "the rest": 3}, "shares_of_the_lowest_empty_state_percent": {"Pr 5d": 81, "Ba 5d": 6, "Mn 3d": 4, "S 3p": 1, "the rest": 9}}, "structure": {"cell": {"a": 7.963, "c": 13.801}, "sites": [["Ba", "4a", 0, 0, 0.25], ["Pr", "8h", 0.1618, 0.6618, 0], ["Mn", "4b", 0, 0.5, 0.25], ["S", "4c", 0, 0, 0], ["S", "16l", 0.1508, 0.6508, 0.3659]], "relaxed_in": "r²SCAN", "starting_structure": "a measured one from the Crystallography Open Database"}, "ground_state": {"method": "r²SCAN", "program": "our DFT code", "energy_above_hull_meV_per_atom": 0, "magnetic_order_without_4f_moments": "antiferromagnetic"}, "notes_on_the_results": {"notes": ["Part of Pr 5d lies far down, among the s bands, which pull its lower mark down to −11.5 eV, and can pull its centre too, which comes out at −3.58 eV, so neither is given as a value.", "The highest energy at which Ba 5p holds most of the states is −12.67 eV, with no empty range between that and the next filled states.", "The remaining notes are on the crystal's structure and ground state.", "Without a U, the gap in r²SCAN of a compound with moments on an open d shell can be several times too narrow."]}, "run_times": {"this_property": ["Our DFT code, r²SCAN single point with density of states, 2 runs (18 atoms, 4×4×4 k-mesh, 8×8×8 k-mesh for the density of states, spin-polarised): 80 to 95 s each on 16 vCPUs (AMD EPYC).", "Of these, the runs added for the analysis of the shells (methods run: r²SCAN) used 25 vCPU-minutes.", "Of these, the runs added for the analysis of the band edges (methods run: r²SCAN) used 21 vCPU-minutes.", "A calculation may also rest on runs that weren't added for it."]}}